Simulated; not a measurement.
{"film": "amorphous In–Zn oxide (In:Zn = 1:2)", "defect": "one H in an oxygen vacancy", "method": "Plane-wave PAW DFT in VASP 6.6.1, with the potentials In_d, Ga_d_GW, Zn, O and H, at 450 eV, in a periodic amorphous cell of about 72 metal atoms, made self-consistent at the one k-point (¼, ¼, ¼). Each run begins with a rough one in PBEsol, which in a charged cell gives a BRMIX warning, as it starts from neutral atoms. Every run is a single point at a structure that r²SCAN relaxed in our DFT code, in a cell that a learned potential had quenched. A defect's structure is a minimum from a search about one site. It needn't be the lowest there, nor its charge the stable one. The cell has one defect for about 100 O, and a uniform background cancels any charge. Its O are matched to the perfect film's by the least movement, which also names any vacant site, and a distance from the defect is from the nearest of that site and its H. r²SCAN and LAK are meta-GGAs, and HSE06 is a screened hybrid. A quadrupole coupling, as NMR sees it, is C_Q = eQV_zz/h, where V_zz is the largest principal value in size of the electric field gradient at the nucleus, with the atoms at rest and no spin. η is that tensor's asymmetry, from 0 to 1, and near 1 the sign of C_Q means little. Q is 2.85783 for ²H, −25.58 for ¹⁷O, 772 for ¹¹⁵In, 107 for ⁷¹Ga and 122 for ⁶⁷Zn, in mb (Pyykkö, Mol. Phys. 116, 1328, 2018), the last good to 8%. The cores are frozen, so their polarisation is left out. The atoms described are any H, any hydroxyl's O, the nearest metal to any H on metal and, where electrons are trapped, the nearby metal or pair of metals whose spheres gain most s electrons in r²SCAN. Beside an H, those must also match the metals that hold the electrons in our DFT code. If that leaves no O or no metal, the most changed one is added, which is that within 4 Å whose 1s level the defect moves most, up or down. In, Ga and Zn count as bonded to O within 2.65, 2.35 and 2.5 Å, and to H within 2.45, 2.2 and 2.25, and H to O within 1.3.", "film's_making": "The film is modelled by 7 cubic, periodic and stoichiometric cells of 156 atoms, with no surface and no hydrogen of their own. A learned potential cooled each from a melt, at 10 K/ps from 1,900 to 700 K, at no pressure. 1 more of this film's cells was dropped for beginning to crystallise. r²SCAN relaxed the cells to zero pressure, though a cube keeps a shear stress of about 1 GPa, and aged them: it put a vacancy (neutral, and +2) or a proton at each O, or a hydride beside each metal atom, relaxed, undid that and relaxed again, and kept any form that was over 0.04 eV lower with no O–O or metal–metal bond. A wider search can still find lower ones. A sputtered or ALD film isn't made so, and its structure may differ.", "known_errors": "Against PySCF's r²SCAN with all electrons in 11 small molecules, the gradients at In, Ga and Zn were on average 10 to 12% too small with the usual potentials, and 2 to 4% with semicore ones, which free the next s and p shells. With either they were about 4% too small at O, and 3% too large at H. In four cells of amorphous InGaZnO₄, semicore potentials raised In's by 10%, Ga's by 9% and Zn's by 4%. No value here is corrected for that. In five defects' cells with the usual potentials, a cutoff of 600 eV or four k-points moved an element's in r²SCAN by under 1% on average. No larger cell was tried, and no second code has repeated a film.", "lab_check": "Against seven measured couplings of Zn, Ga and O in crystalline oxides and hydroxides, r²SCAN's median miss was 20%, which misses our bar of 15%, LAK's 20% and HSE06's 18%. r²SCAN's were 20 to 26% too small at three Ga, 43% at the one Zn, and up to 17% too large at three O. With semicore potentials, which we tried afterwards, its median miss was 18%. We found none at In or H, or in a film.", "series": "Quadrupole couplings: single H atoms in oxygen vacancies in amorphous In–Zn oxide (In:Zn = 1:2)", "cell": {"name": "cell 6, site 146", "atoms_with_no_defect": "In24 Zn48 O84", "side_Å": 12.61, "film's_density_g/cm³": 6.17}, "charge": "−1", "hydrogen_is": "H on metal", "metals_about_the_vacant_site_in_the_perfect_film": "In2Zn2", "atoms_within_4_Å_of_the_defect_or_described_below,_by_their_numbers_in_this_cell,_xyz_in_Å": "the vacant site: 2.05 1.70 -3.25; H 155: 0.00 0.00 0.00; In 19: 2.00 2.17 -1.72; Zn 31: 0.74 -1.55 0.59; O 86: 0.96 0.50 -2.30; In 4: -1.63 0.18 0.96; Zn 67: 2.51 3.47 -3.96; Zn 60: -0.93 0.78 -2.17; Zn 24: 3.64 -0.21 -3.57; O 92: -1.24 -1.88 1.28; O 128: -2.20 1.35 -0.81; O 136: 2.08 -0.57 1.68; O 111: -0.56 1.17 2.53; O 140: 1.70 3.05 -5.77; O 103: 0.56 -2.66 -1.01; Zn 71: 0.67 -1.45 -2.53; O 75: 3.68 1.07 -0.74; In 2: -0.06 2.02 -5.48; In 14: 1.61 1.36 2.30; O 123: 3.76 0.30 -5.47; O 143: 1.80 2.60 0.41; O 101: 5.30 2.23 -2.91; O 115: -1.30 -1.13 -2.86; O 138: 2.61 -1.71 -3.04; O 81: -1.31 1.32 -4.03; Zn 56: -1.12 -3.41 0.08; O 141: 0.35 -0.10 -5.87; O 150: 1.45 5.23 -3.87; Zn 55: 3.61 -0.42 0.42; O 139: 4.07 4.57 -4.41; O 93: -0.09 4.01 -1.08; Zn 32: 2.12 -0.29 6.01; O 148: 1.04 -3.19 2.07; Zn 46: 5.46 0.93 -1.41; In 18: -0.48 4.74 -2.98; O 74: 5.45 -0.37 -2.90", "about_this_form": ["A wider search in r²SCAN has since found a lower form at this site and charge.", "In r²SCAN this form's highest filled level lies over the conduction edge or within 0.3 eV of it, so in a larger cell the band may take its electrons.", "Its H is bonded as at charge +1, and metals nearby trap the two further electrons. Except in Ga-rich films with no In, such forms nearly always lie over their site's form at +1 in HSE06, even with the Fermi level at the conduction edge."], "nuclei": [{"nucleus": "²H of atom 155", "is": "an H on metal", "neighbours_(and_how_many_O_each_metal_has)": "Zn at 1.81 Å (4 O), In at 1.90 Å (4 O); nearest O at 2.54 and 2.59 Å", "C_Q_MHz": {"r²SCAN": 0.029, "LAK": 0.031, "HSE06": 0.031}, "η": {"r²SCAN": 0.91, "LAK": 0.9, "HSE06": 0.9}}, {"nucleus": "¹⁷O of atom 86", "is": "the most changed O within 4 Å", "neighbours_(and_how_many_O_each_metal_has)": "Zn at 1.91 Å (4 O), Zn at 1.98 Å (5 O), In at 2.06 Å (3 O)", "from_the_defect_Å": 1.89, "in_the_perfect_film": "Zn at 1.95 Å (4 O), Zn at 2.03 Å (4 O), In at 2.12 Å (5 O), In at 2.51 Å (5 O)", "moved_from_there_Å": 1.76, "in_the_perfect_film_in_r²SCAN": {"C_Q_MHz": 2.88, "η": 0.92}, "C_Q_MHz": {"r²SCAN": 4.77, "LAK": 4.46, "HSE06": 4.98}, "η": {"r²SCAN": 0.48, "LAK": 0.46, "HSE06": 0.48}}, {"nucleus": "⁶⁷Zn of atom 31", "is": "the nearest metal to an H on metal", "neighbours": "O at 1.96, 1.98, 2.12 and 2.23 Å; H at 1.81 Å; nearest metal Zn at 2.68 Å", "from_the_defect_Å": 1.81, "in_the_perfect_film": "O at 1.96, 1.98, 2.03 and 2.08 Å; nearest metal Zn at 2.77 Å", "moved_from_there_Å": 0.4, "in_the_perfect_film_in_r²SCAN": {"C_Q_MHz": -18.7, "η": 0.27}, "C_Q_MHz": {"r²SCAN": -17.7, "LAK": -17.9, "HSE06": -18.2}, "η": {"r²SCAN": 0.39, "LAK": 0.43, "HSE06": 0.4}}, {"nucleus": "¹¹⁵In of atom 19", "is": "a metal with a share of the trapped electrons", "neighbours": "O at 2.06, 2.18 and 2.23 Å; nearest metal Zn at 2.64 Å", "from_the_defect_Å": 1.6, "in_the_perfect_film": "O at 2.10, 2.10, 2.12, 2.16 and 2.26 Å; nearest metal Zn at 2.99 Å", "moved_from_there_Å": 0.73, "s_electrons_gained_in_r²SCAN": 0.16, "in_the_perfect_film_in_r²SCAN": {"C_Q_MHz": -180, "η": 0.49}, "C_Q_MHz": {"r²SCAN": 343, "LAK": 346, "HSE06": 363}, "η": {"r²SCAN": 0.66, "LAK": 0.71, "HSE06": 0.69}}, {"nucleus": "⁶⁷Zn of atom 67", "is": "a metal with a share of the trapped electrons", "neighbours": "O at 1.97, 2.03 and 2.06 Å; nearest metal In at 2.64 Å", "from_the_defect_Å": 1.96, "in_the_perfect_film": "O at 1.94, 1.95, 2.03 and 2.06 Å; nearest metal In at 3.07 Å", "moved_from_there_Å": 0.24, "s_electrons_gained_in_r²SCAN": 0.07, "in_the_perfect_film_in_r²SCAN": {"C_Q_MHz": -24.2, "η": 0.4}, "C_Q_MHz": {"r²SCAN": -13.7, "LAK": -14.6, "HSE06": -14.7}, "η": {"r²SCAN": 0.67, "LAK": 0.67, "HSE06": 0.66}}], "other_atoms_within_4_Å": {"columns": "the atom (and its neighbours), its distance from the defect in Å, C_Q in MHz in the perfect film in r²SCAN, the same here in r²SCAN, LAK and HSE06, and η here in r²SCAN", "rows": ["In 4 (4 O and 1 H, was 5 O) 1.90 -146 -160 -163 -171 0.73", "Zn 60 (4 O) 2.49 21.3 20.5 20.9 21.0 0.88", "Zn 24 (3 O, was 4 O) 2.50 15.8 40.4 41.3 40.8 0.28", "O 92 (InZn3) 2.59 -3.28 -2.43 -2.25 -2.60 0.92", "O 128 (In2Zn2) 2.71 2.00 -0.98 -0.95 -0.98 0.70", "O 136 (InZn3) 2.74 -2.08 -1.76 -1.56 -1.97 0.71", "O 111 (In3Zn, was In3) 2.84 3.50 -2.35 -2.20 -2.53 0.88", "O 140 (In2Zn2) 2.88 1.75 2.81 2.58 2.99 0.58", "O 103 (InZn3) 2.90 -3.17 3.72 3.50 3.92 0.86", "Zn 71 (5 O, was 4 O) 2.99 17.4 23.4 24.0 23.8 0.11", "O 75 (InZn3) 3.06 -2.12 -1.72 -1.61 -1.80 0.52", "In 2 (5 O) 3.09 -237 -227 -226 -239 0.70", "In 14 (6 O) 3.12 160 168 166 176 0.49", "O 123 (InZn3) 3.13 -1.49 -2.52 -2.39 -2.51 0.13", "O 143 (In3Zn) 3.18 -1.92 1.81 1.66 1.97 0.41", "O 101 (In2Zn) 3.31 -4.06 -4.13 -3.84 -4.42 0.48", "O 115 (Zn4) 3.34 -3.83 -3.58 -3.41 -3.66 0.86", "O 138 (InZn3) 3.47 -1.05 -1.75 -1.73 -1.73 0.88", "O 81 (InZn3) 3.47 -2.67 -2.82 -2.63 -2.97 0.25", "Zn 56 (5 O) 3.59 12.3 -16.7 -17.1 -17.4 0.66", "O 141 (InZn3) 3.60 2.65 2.58 2.42 2.71 0.97", "O 150 (In2Zn2, was In2Zn) 3.63 -4.04 -2.96 -2.75 -3.22 0.56", "Zn 55 (4 O) 3.66 24.8 21.8 22.2 -22.8 0.99", "O 139 (In2Zn2) 3.70 2.07 2.21 2.14 2.21 0.82", "O 93 (In3) 3.82 4.61 3.42 3.20 3.71 0.95", "Zn 32 (4 O) 3.90 -14.8 16.7 17.0 17.2 0.85", "O 148 (Zn4, was Zn3) 3.94 4.95 3.51 3.32 3.56 0.38", "Zn 46 (4 O) 3.95 16.5 19.6 20.0 20.1 0.77", "In 18 (5 O) 3.96 -190 -231 -229 -246 0.82", "O 74 (InZn3) 4.00 -1.18 -0.93 -0.98 -0.87 0.55"]}, "run_times": ["r²SCAN ground state, with core levels and field gradients, in VASP, 2 runs (156 atoms): 397 to 560 s each on 16 vCPUs (AMD EPYC).", "LAK ground state, with core levels and field gradients, in VASP (156 atoms): 596 s on 16 vCPUs (AMD EPYC).", "HSE06 ground state, with core levels and field gradients, in VASP (156 atoms): 3,046 s on 16 vCPUs (Intel Xeon)."]}